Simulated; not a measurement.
{"series": "W(OH)Cl4* → WOCl4* + H*, on the clean faces of conductors", "what_changes": "the face", "about": "These values are gathered from the members' own records, and the series may have further members that aren't given here. A pair of members is compared in the methods that have both. The methods disagree on it if two put it in opposite orders, each by more than any stated margin, and it's otherwise too close to tell if one is within that margin. Signs are counted likewise. A percentage is null where the mean size is within the margin. Agreement between methods doesn't show that they're right.", "quantities": [{"quantity": "the reaction's energy, in eV", "methods_and_checks": ["Plane-wave PAW DFT. rev-vdW-DF2 made the structures and vibrations, from starts that learned potentials proposed, and r²SCAN+rVV10, optB88-vdW and RPBE are single points on those structures. optB88-vdW is close kin to rev-vdW-DF2, so their agreement shows little, and RPBE has no dispersion, so it binds large fragments too weakly. A star marks what is adsorbed. Each fragment is alone in its cell on a clean face, where a film that grows is crowded and rough. Energies are electronic, with no zero-point energy unless they say so. Against 9 binding energies of H, O and small molecules on Ru, Rh and Ir, derived from measurements, the mean absolute error was 0.33 eV (29% of the mean size) in rev-vdW-DF2, 0.49 (43%) in r²SCAN+rVV10, 0.33 (29%) in optB88-vdW and 0.29 (25%) in RPBE. In rev-vdW-DF2, all of them were too strong. RPBE's error is mostly that of NH₃ and two alkanes, which it binds too weakly or not at all. In rev-vdW-DF2, 7 differences between them of over 0.2 eV (0.61 on average) were 25% off, and 100% had the right sign. So rev-vdW-DF2 missed our pass mark (0.2 eV and 25%, with differences under 50% off and 85% right in sign). Trends between faces are barely tested. No measured case had a halogen, a precursor or a large ligand, or was on Mo or a compound. In all 26 whole reactions that were checked against tabulated enthalpies (of metal halides, carbonyls and RuO₄), all four methods put the way from the gaseous precursor to the film too far uphill, by a mean 1.6 to 1.9 eV a molecule (47% to 57% of the mean size). Their spread doesn't show this error, and how it's shared among the steps is unknown."], "members": [{"member": "W(110)", "rev-vdW-DF2": -0.72, "r²SCAN+rVV10": -0.88, "optB88-vdW": -0.71, "RPBE": -0.69}, {"member": "tetragonal WSi₂(112)", "note": "W(OH)Cl4* moves an atom of the slab by 1.09 Å, so it doesn't simply lie on the face as that was cut.", "rev-vdW-DF2": -0.5, "r²SCAN+rVV10": -0.35, "optB88-vdW": -0.59, "RPBE": -0.67}], "agreement": {"margin": 0.05, "all methods but RPBE": {"on_each_member's_sign": {"agree": 2, "disagree": 0}, "on_each_pair's_order": {"agree": 1, "disagree": 0}}, "all methods": {"on_each_member's_sign": {"agree": 2, "disagree": 0}, "on_each_pair's_order": {"agree": 0, "disagree": 0, "too_close_to_tell": 1}}, "r²SCAN+rVV10 against rev-vdW-DF2": {"on_each_member's_sign": {"agree": 2, "disagree": 0}, "on_each_pair's_order": {"agree": 1, "disagree": 0}, "mean_difference": -0.005, "mean_absolute_difference_as_percent_of_the_mean_size": 25.4, "mean_absolute_difference_in_changes_between_members_as_percent_of_their_mean_size": 140.9}, "optB88-vdW against rev-vdW-DF2": {"on_each_member's_sign": {"agree": 2, "disagree": 0}, "on_each_pair's_order": {"agree": 1, "disagree": 0}, "mean_difference": -0.04, "mean_absolute_difference_as_percent_of_the_mean_size": 8.2, "mean_absolute_difference_in_changes_between_members_as_percent_of_their_mean_size": 45.5}, "RPBE against rev-vdW-DF2": {"on_each_member's_sign": {"agree": 2, "disagree": 0}, "on_each_pair's_order": {"agree": 0, "disagree": 0, "too_close_to_tell": 1}, "mean_difference": -0.07, "mean_absolute_difference_as_percent_of_the_mean_size": 16.4, "mean_absolute_difference_in_changes_between_members_as_percent_of_their_mean_size": 90.9}}}, {"quantity": "the barrier, as the rise from the reactants to the highest of them, the top and the products, in eV", "methods_and_checks": ["Plane-wave PAW DFT. rev-vdW-DF2 made the structures and vibrations, from starts that learned potentials proposed, and r²SCAN+rVV10, optB88-vdW and RPBE are single points on those structures. optB88-vdW is close kin to rev-vdW-DF2, so their agreement shows little, and RPBE has no dispersion, so it binds large fragments too weakly. A star marks what is adsorbed. Each fragment is alone in its cell on a clean face, where a film that grows is crowded and rough. Energies are electronic, with no zero-point energy unless they say so. Against 15 barriers of small molecules on Ru, Rh, Ir and NiAl, derived from measurements (three are those of functionals that match molecular beams, one of them RPBE), the mean absolute error was 0.41 eV (46% of the mean size) in rev-vdW-DF2, 0.50 (55%) in r²SCAN+rVV10, 0.35 (39%) in optB88-vdW and 0.16 (18%) in RPBE. On average rev-vdW-DF2 put the 7 from the gas 0.56 eV (77%) too low, the 5 splittings on the surface 0.29 eV (31%) too low and the 3 recombinations 0.28 eV (22%) too high. In rev-vdW-DF2, 29 differences between them of over 0.2 eV (0.87 on average) were 58% off, and 86% had the right sign. So rev-vdW-DF2 missed our pass mark (0.2 eV and 25%, with differences under 50% off and 85% right in sign). RPBE met it. Trends between faces are barely tested. No measured case had a halogen, a precursor or a large ligand, or was on Mo or a silicide. In all 26 whole reactions that were checked against tabulated enthalpies (of metal halides, carbonyls and RuO₄), all four methods put the way from the gaseous precursor to the film too far uphill, by a mean 1.6 to 1.9 eV a molecule (47% to 57% of the mean size). Their spread doesn't show this error, and how it's shared among the steps is unknown."], "members": [{"member": "W(110)", "rev-vdW-DF2": 0.73, "r²SCAN+rVV10": 0.81, "optB88-vdW": 0.79, "RPBE": 0.74}, {"member": "tetragonal WSi₂(112)", "note": "On the lowest proposed path DFT couldn't converge this step's saddle, so the barrier is only an estimate, which may be too high or too low. W(OH)Cl4* moves an atom of the slab by 1.09 Å, so it doesn't simply lie on the face as that was cut.", "rev-vdW-DF2": 0.84, "r²SCAN+rVV10": 0.99, "optB88-vdW": 0.92, "RPBE": 0.73}], "agreement": {"margin": 0.05, "all methods but RPBE": {"on_each_member's_sign": {"agree": 2, "disagree": 0}, "on_each_pair's_order": {"agree": 1, "disagree": 0}}, "all methods": {"on_each_member's_sign": {"agree": 2, "disagree": 0}, "on_each_pair's_order": {"agree": 0, "disagree": 0, "too_close_to_tell": 1}}, "r²SCAN+rVV10 against rev-vdW-DF2": {"on_each_member's_sign": {"agree": 2, "disagree": 0}, "on_each_pair's_order": {"agree": 1, "disagree": 0}, "mean_difference": 0.115, "mean_absolute_difference_as_percent_of_the_mean_size": 14.6, "mean_absolute_difference_in_changes_between_members_as_percent_of_their_mean_size": 63.6}, "optB88-vdW against rev-vdW-DF2": {"on_each_member's_sign": {"agree": 2, "disagree": 0}, "on_each_pair's_order": {"agree": 1, "disagree": 0}, "mean_difference": 0.07, "mean_absolute_difference_as_percent_of_the_mean_size": 8.9, "mean_absolute_difference_in_changes_between_members_as_percent_of_their_mean_size": 18.2}, "RPBE against rev-vdW-DF2": {"on_each_member's_sign": {"agree": 2, "disagree": 0}, "on_each_pair's_order": {"agree": 0, "disagree": 0, "too_close_to_tell": 1}, "mean_difference": -0.05, "mean_absolute_difference_as_percent_of_the_mean_size": 7.6, "mean_absolute_difference_in_changes_between_members_as_percent_of_their_mean_size": 109.1}}}]}